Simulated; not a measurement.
{"formula": "Mg8AgAu2", "space_group": "C2/m", "property": "orbital make-up of the electronic states", "method": {"name": "r²SCAN, with Löwdin's projections of the states", "program": "our DFT code", "known_error": "In our tests on 61 crystals, our DFT code and VASP agreed within 0.05 eV on a centre and 1 point on a share nine times in ten, but another choice of orbitals often changes a share by 10 to 60% of itself, and typically moves a centre by 0.1 eV, or by 0.3 for an early metal's d and 0.7 for a metal's p."}, "notes": ["Our DFT code projects the states on free atoms' orbitals, made orthogonal by Löwdin's method, and our own script averages over energy, so counts and shares are approximate.", "A shell's centre is the mean energy of the middle 80% of its filled states, over all its element's atoms, and its marks are the means around their 10% and 90% points. Its count includes its share of the bonds, so a formally empty shell has one too.", "Energies are from the Fermi level, and states are counted down to −12 eV. A shell may have gaps between its marks, so its centre is a mean and needn't be a level. Weight in a distant band can pull a mark far out, and the centre too.", "Densities of states are of both spins, and are converged to about 5%, except beside narrow peaks and in dips. Those at the Fermi level are averaged over about 0.1 eV, so beside a steep edge they take in its tail.", "These states are calculated without spin–orbit coupling, which would split Au 5d."], "caution": "Some of these results are doubtful; see the notes after them.", "values": {"filled_shells": {"Ag 4d": {"electrons_per_atom": 9.9, "centre_eV": -5.15, "lower_mark_eV": -5.5, "upper_mark_eV": -4.9}, "Au 5d": {"electrons_per_atom": 9.8, "centre_eV": -5.4, "lower_mark_eV": -5.8, "upper_mark_eV": -4.9}}, "states_at_the_fermi_level_per_eV_per_atom": 0.32, "mean_states_per_eV_per_atom_in_ranges_from_the_fermi_level": {"−1.5 to 0 eV": 0.34, "−0.3 to 0 eV": 0.34, "0 to 0.3 eV": 0.34, "0 to 1.5 eV": 0.34}, "shares_at_the_fermi_level_percent": {"Au 5d": 2, "Ag 4d": 1, "the rest": 98}, "states_at_the_fermi_level_per_eV_per_atom_of_its_element": {"Ag 4d": 0.025, "Au 5d": 0.03}}, "structure": {"cell": {"a": 7.894, "b": 12.25, "c": 4.983, "beta": 107.28}, "sites": [["Mg", "4g", 0, 0.2305, 0], ["Mg", "4i", 0.3784, 0, 0.1932], ["Mg", "8j", 0.1969, 0.122, 0.5941], ["Ag", "2a", 0, 0, 0], ["Au", "4h", 0, 0.3109, 0.5]], "relaxed_in": "r²SCAN", "starting_structure": "a calculated one from the Alexandria database"}, "ground_state": {"method": "r²SCAN", "program": "our DFT code", "energy_above_hull_meV_per_atom": 94, "magnetic_order": "none"}, "notes_on_the_results": {"notes": ["Within 1.5 eV of the Fermi level the density of states, per eV and atom and averaged over about 0.1 eV, is highest (0.37) at −0.35 eV. Within 1.5 eV of the Fermi level it is lowest (0.29) at the lower end of that range.", "The rest of the states lies in shells that aren't named, such as most elements' outer s, or in no orbital, as between the atoms. At the Fermi level it is so large that the named shells are a poor description. Most metals' empty p shells aren't projected on, so their neighbours' counts and shares take in part of that weight."]}, "run_times": {"this_property": ["Our DFT code, r²SCAN single point with density of states (11 atoms, 288 k-points, 1,400-point k-mesh for the density of states): 57 s on 16 vCPUs (Intel Xeon)."]}}